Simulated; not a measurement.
{"formula": "Y(CN2)F", "space_group": "P2_1/m", "property": "point defect", "of": {"defect": "S on N's site", "site": ["N", "2e", 0.5595, 0.25, 0.7831]}, "method": {"name": "HSE06 supercell at one k-point, with the atoms held where r²SCAN left them after a search in PBEsol, and corrected for its size", "program": "VASP 6.6.1, with our DFT code for the band gap and the permittivities, and pydefect 0.10.1 for the correction"}, "notes": ["Charges from +1 to −1 were calculated, in a supercell of 80 atoms whose images lie 10.5 Å apart. There, at one mean-value k-point, away from Γ, VASP relaxed eleven defect structures with PBEsol, and then, with r²SCAN, the best at each charge that the defect held. A relaxation stops, often at its first step in the second functional, once it is predicted to gain under 4 meV more in the first or 8 meV in the second, and that gain is counted. One that runs out of steps may have up to 50 meV left. The size correction (after Kumagai and Oba) uses a static permittivity of 8.2 to 13.9 by axis. Of two sites it is on the one that is lowest at a charge of +1, by 0.21 eV in PBEsol. Its other charges were started only there, and on another site its levels may differ.", "Only the nearest neighbours are listed, so longer bonds may be left out.", "The remaining notes are on the crystal's structure and ground state.", "The gap in r²SCAN is typically 20 to 30% too narrow, by our tests."], "caution": "Some of these results are doubtful; see the notes after them.", "structure": {"cell": {"a": 5.421, "b": 3.504, "c": 6.452, "beta": 97.38}, "sites": [["Y", "2e", 0.1443, 0.25, 0.2687], ["C", "2e", 0.3517, 0.25, 0.8318], ["N", "2e", 0.1381, 0.25, 0.8803], ["N", "2e", 0.5595, 0.25, 0.7831], ["F", "2e", 0.8346, 0.25, 0.4867]], "relaxed_in": "r²SCAN", "starting_structure": "a calculated one from the Alexandria database"}, "values": {"host_band_gap_eV": 4.56, "stable_charges": [1, 0, -1], "transition_levels": [{"charges": "+1/0", "above_valence_band_eV": 2.89, "below_conduction_band_eV": 1.67}, {"charges": "0/-1", "above_valence_band_eV": 2.99, "below_conduction_band_eV": 1.57}]}, "ground_state": {"method": "r²SCAN", "program": "our DFT code", "energy_above_hull_meV_per_atom": 12, "magnetic_order": "none"}, "notes_on_the_results": {"notes": ["VASP then ran HSE06 on three of the defect's structures and on the perfect cell, with the atoms held. Those are the states that were stable in r²SCAN or might become so, and the hybrid hasn't tested any other charge. The valence-band top is the perfect cell's highest level, moved by r²SCAN's step from its k-point to the true top, and the gap of 4.6 eV is HSE06's by our DFT code.", "As the Fermi level rises through the gap, the defect's charge goes from +1 to 0, then −1. (+1/0) lies 2.89 eV above the valence-band top and 1.67 eV below the conduction-band bottom. (0/−1) lies 2.99 eV above the valence-band top and 1.57 eV below the conduction-band bottom.", "Counting from the valence-band top, the study from r²SCAN's energies, in the same gap, has (+1/0) at 2.79 eV; (0/−1) at 3.01 eV.", "At a charge of +1, it has 1 C at 1.59 Å, where N had 1 C at 1.21 Å, and lies 0.7 Å off the site. At a charge of 0, with one unpaired electron and 65% of the atoms' spin on one C and one N, it has 1 C at 1.68 Å, where N had 1 C at 1.21 Å, and lies 0.7 Å off the site. At a charge of −1, it has 1 C at 1.78 Å, where N had 1 C at 1.21 Å, and lies 0.6 Å off the site.", "At a charge of +1, HSE06 leaves a force of 1.1 eV/Å, net of any in the perfect cell, on an atom, so that state might gain up to some tenths of an eV by relaxing.", "The charge 0 is stable by only 0.05 eV, which is within this method's error, so it may not be stable at all. HSE06 often makes so wide a gap too narrow, by a few tenths of an eV or, in the widest, by over 2 eV, so levels may lie further from one edge or both than is given, and one just inside the true gap may be missed."], "on_the_method": {"known_error": "Twenty donors' levels were 0.13 eV from measured ones on average, but the eight deeper than 0.1 eV were 0.3 off and the worst 1.2."}}, "run_times": {"this_property": ["Our DFT code, r²SCAN single point (10 atoms, 80 k-points): 6 s on 4 vCPUs (Intel Xeon).", "Our DFT code, HSE06 single point with band energies (10 atoms, 48 k-points, bands at 1 k-point): 19 s on 16 vCPUs (AMD EPYC).", "Our DFT code, r²SCAN single point with band energies (10 atoms, 160 k-points, bands at 4 k-points): 9 s on 4 vCPUs (Intel Xeon).", "Our DFT code, r²SCAN DFPT Γ-point phonons, permittivity and Born charges with their ground state (10 atoms, 80 k-points, further k-points of its own for the field's response): 14 s on 16 vCPUs (AMD EPYC).", "pydefect, finite-size charge corrections, 13 runs: 2 to 4 s each on 4 vCPUs, summing to 32 s.", "Its runs, timed or not, include those on the perfect crystal, and the semilocal search for the defect's structures."]}}